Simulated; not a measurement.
{"formula": "Ag(O2)F2", "space_group": "C2/m", "property": "band gap", "method": {"name": "HSE06, without phonons or spin–orbit coupling", "program": "dft", "known_error": "We have no test on such magnets, and in our tests on 44 magnetic insulators of 3d metals HSE06 missed the measured gap by 0.7 eV on average."}, "notes": ["Whether the gap is direct is judged in the zone of the magnetic cell, which is twice as large as the crystal's primitive cell and folds its bands.", "The remaining notes are on the crystal's structure and ground state.", "r²SCAN+rVV10 can choose the wrong magnetic order, or give one to a crystal that really has none."], "caution": "The crystal's structure or ground state is in some doubt; see the notes after the results.", "structure": {"cell": {"a": 6.828, "b": 3.283, "c": 6.555, "beta": 88.46}, "sites": [["Ag", "2a", 0, 0, 0], ["O", "4i", 0.0723, 0, 0.5507], ["F", "4i", 0.3624, 0, 0.8627]], "relaxed_in": "r²SCAN+rVV10", "starting_structure": "a calculated one from the Alexandria database"}, "values": {"band_gap_eV": 2.35, "gap_type": "indirect, but nearly direct", "least_direct_gap_eV": 2.37, "sizes_of_the_largest_moments_within_atomic_spheres_μB": {"Ag": 0.62, "O": 0.56}}, "ground_state": {"method": "r²SCAN+rVV10", "program": "dft", "energy_above_hull_meV_per_atom": 58, "band_gap_eV": 0.59, "magnetic_order": "antiferromagnetic"}, "notes_on_the_results": {"notes": ["The remaining notes are on the crystal's structure and ground state.", "In its magnetic order, a distortion strains the crystal by up to 0.5% and shifts atoms by up to 0.02 Å, which is averaged out in the structure that is given."]}, "run_times": {"this_property": ["HSE06 single point with band energies (10 atoms, 64 k-points, bands at 2 k-points, spin-polarised): 17 s on 16 vCPUs (AMD EPYC)."]}}